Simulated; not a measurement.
{"formula": "TcCl3", "space_group": "C2/m", "property": "one free layer's structure and bands, and the energy to peel it off the crystal", "method": {"name": "r²SCAN+rVV10, with HSE06 for the gap that is marked so", "program": "dft", "known_error": "Layers with moments or a Hubbard U are all but untested against measurement, and in our tests of r²SCAN+rVV10 on others its exfoliation energies lay within the wide scatter of measurements for three crystals and 35% under the one measurement for a fourth, the gaps of 11 monolayers were on average a fifth narrower than tunnelling spectra give on a substrate (which itself narrows them), and the ionisation energies of three dichalcogenides were within 0.15 eV of the usual values on a substrate, so that with the narrow gaps their affinities came out 0.4 to 0.6 eV too large, while wide-gap BN's ionisation energy was 1.5 eV too small. Those tests were all without HSE06."}, "notes": ["Here k is in the reciprocal vectors of the layer's cell.", "The layer's values leave out spin–orbit coupling.", "The free layer keeps the order of spins that it has within the crystal, though the crystal as a whole is antiferromagnetic, and no other was tried.", "The shortest contact between the crystal's layers is Cl–Cl.", "The layer was relaxed with about 14 Å of vacuum between its images, keeping its symmetry, and wasn't tested for distortions or unstable vibrations. Its cell is converged to about 0.3% by its stress, with any steps made between relaxations in fixed cells.", "The space group and the ground state are the bulk crystal's, as are the sizes of the errors in the later notes, though their warnings about the method hold for the layer too.", "The remaining notes are on the crystal's structure and ground state.", "A real form can lie above another if it is made at high pressure or temperature. DFT can also misrank two forms, as r²SCAN puts rutile above anatase, and hcp Co above bcc.", "Without a U, the gap in r²SCAN+rVV10 of a compound with moments on an open d shell can be several times too narrow.", "r²SCAN+rVV10 can choose the wrong magnetic order, or give one to a crystal that really has none."], "caution": "Some of these results are doubtful; see the notes after them.", "structure": {"free_layer": {"layer_group_in_its_standard_setting": "c2/m11", "cell": {"a": 5.656, "b": 5.656, "gamma": 115.61}, "columns": ["element", "x", "y", "height_Å", "moment_within_its_sphere_μB"], "atoms": [["Tc", 0.1408, 0.8592, 0.0, 0.72], ["Tc", 0.8592, 0.1408, 0.0, 0.72], ["Cl", 0.1627, 0.1627, -1.601, 0.04], ["Cl", 0.4955, 0.8338, -1.297, 0.02], ["Cl", 0.8338, 0.4955, -1.297, 0.02], ["Cl", 0.1662, 0.5045, 1.297, 0.02], ["Cl", 0.5045, 0.1662, 1.297, 0.02], ["Cl", 0.8373, 0.8373, 1.601, 0.04]], "relaxed_in": "r²SCAN+rVV10"}, "bulk_crystal": {"cell": {"a": 6.027, "b": 9.573, "c": 6.208, "beta": 107.9}, "sites": [["Tc", "4g", 0, 0.1408, 0], ["Cl", "4i", 0.249, 0, 0.2695], ["Cl", "8j", 0.2349, 0.3306, 0.2201]], "relaxed_in": "r²SCAN+rVV10", "starting_structure": "a measured one from the Crystallography Open Database"}}, "values": {"exfoliation_energy_meV_per_Å2": 15.5, "exfoliation_energy_meV_per_atom": 56, "layer_band_gap_eV": 0.24, "layer_gap_is_direct": null, "layer_least_direct_gap_within_one_spin_eV": 0.27, "layer_least_direct_gap_at": "Γ", "layer_band_gap_hse06_eV": 1.09, "layer_ionisation_energy_eV": 5.56, "layer_electron_affinity_eV": 5.32, "layer_magnetic_order": "ferromagnetic", "layer_net_moment_μB_per_formula_unit": 1.0, "layer_thickness_between_outermost_nuclei_Å": 3.2, "layer_strain_when_freed_percent": 0.0, "layer_spacing_in_the_crystal_Å": 5.91, "shortest_contact_between_layers_Å": 3.47}, "ground_state": {"method": "r²SCAN+rVV10", "program": "dft", "energy_above_hull_meV_per_atom": 18, "magnetic_order": "antiferromagnetic", "kind_of_order_is_decided_in_this_method": false}, "notes_on_the_results": {"notes": ["The layer's gap comes out indirect, with its valence top at a point near k = (0.15, 0.15) and its conduction bottom at Γ, but by under 0.1 eV, too little for the method to settle.", "In HSE06, by the DFT code, at the same positions and without spin–orbit coupling, the layer's gap is 1.09 eV. That is from a start with the d or f orbitals filled another way, which ends 2 meV per atom below the usual start, with no atom moved. The crystal's gap in HSE06 is 1.76 eV.", "The remaining notes are on the crystal's structure and ground state.", "The crystal lies 18 meV per atom above another structure of this formula, a measured one (COD 4103494) in space group R-3m.", "The magnetic order is undecided, since the lowest states are too close to rank with confidence."]}, "run_times": {"this_property": ["r²SCAN+rVV10 single point, 7 runs (16 atoms, 144 k-points, spin-polarised): 16 to 85 s each on 16 vCPUs (AMD EPYC), summing to 5.2 min.", "r²SCAN+rVV10 single point, 2 runs (8 atoms, 36 k-points, spin-polarised, cell with vacuum): 16 to 20 s each on 4 vCPUs (AMD EPYC).", "r²SCAN+rVV10 relaxation in a fixed cell, 3 runs (8 atoms, 36 k-points, spin-polarised, cell with vacuum): from 10 s to 13 s (both of those: 4 steps) on 16 vCPUs (AMD EPYC), summing to 35 s.", "r²SCAN+rVV10 single point with band energies, 2 runs (8 atoms, 36 k-points, spin-polarised, cell with vacuum): 15 s (bands at 32 k-points) and 16 s (bands at 76 k-points) on 16 vCPUs (AMD EPYC).", "HSE06 single point with band energies, 4 runs (spin-polarised): from 28 s (8 atoms, 16 k-points, bands at 2 k-points, cell with vacuum) to 57 s (16 atoms, 30 k-points, bands at 4 k-points) on 16 vCPUs (AMD EPYC), summing to 2.7 min.", "PBEsol+U single point, 2 runs (8 atoms, 9 k-points, spin-polarised, cell with vacuum): 7 to 9 s each on 4 vCPUs (AMD EPYC).", "PBEsol+U search for the lowest filling of the orbitals, 2 runs (9 k-points, spin-polarised, light settings): 1.9 min (16 atoms) and 3.0 min (8 atoms, cell with vacuum) on 4 vCPUs (AMD EPYC).", "PBEsol+U single point, 2 runs (16 atoms, 9 k-points, spin-polarised): 12 to 13 s each on 4 vCPUs (AMD EPYC).", "Together these used 2.8 vCPU-hours."]}}